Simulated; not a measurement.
{"formula": "YMgRu", "space_group": "P-62m", "property": "optical response and colour of a metal", "method": {"name": "r²SCAN", "program": "dft", "known_error": "In our tests on 21 metals, its reflectance near 633 nm missed the measured one by 4 percentage points in the median, but by 19 to 28 in copper, TiN and AuAl₂, and in an earlier test by 38 in VN."}, "notes": ["The spectrum is that of independent particles, without local fields or spin–orbit coupling. The free electrons' damping isn't calculated, but taken as 0.1 eV. The transitions between bands are smeared by 0.1 eV, and their lifetimes, which would smooth peaks and dips, are left out.", "A reflectance is a flat surface's at normal incidence, and the colour is that of its mirror reflection in daylight. They and ε are means over polarisations. The film is free-standing and has that mean ε, and the sunlight is AM1.5G. The sphere is far smaller than the wavelength, and a value for a range is a mean over photon energy.", "The lowest plasmon is taken as the first energy at which ε₁ rises through zero with an ε₂ under 2, or under 5 if that zero is sharp. The strongest peak of energy loss can lie far higher. Over 8 eV ε₁ often grazes zero, so the plasmon can be many eV wide, and another zero could have counted. Its energy hasn't been tested against measurement."], "structure": {"cell": {"a": 7.147, "c": 4.124}, "sites": [["Y", "3f", 0.4165, 0, 0], ["Mg", "3g", 0.7592, 0, 0.5], ["Ru", "1a", 0, 0, 0], ["Ru", "2d", "1/3", "2/3", 0.5]], "relaxed_in": "r²SCAN", "starting_structure": "a calculated one from the Open Quantum Materials Database"}, "values": {"unscreened_plasma_energy_of_free_electrons_eV": 2.84, "least_unscreened_plasma_energy_over_polarisations_eV": 2.7, "polarisation_of_plasmon_and_onset": "along c", "lowest_plasmon_eV": 8.91, "interband_onset_eV": null, "reflectance_percent": {"450 nm": 64, "550 nm": 62, "633 nm": 62, "650 nm": 61}, "permittivity_at_633_nm": {"ε1": -4.4, "ε2": 29}, "interband_ε2": {"0.5 eV": 59, "0.75 eV": 52, "1 eV": 64, "1.25 eV": 40, "1.5 eV": 30, "2 eV": 28, "3 eV": 13, "5 eV": 4.7}, "plasmonic_quality_−ε1/ε2_at_633_nm": 0.15, "colour_CIELAB": {"L*": 83, "a*": 1, "b*": 0, "C*": 1}, "sunlight_absorbed_by_an_opaque_piece_percent": 36, "daylight_through_a_10_nm_film_percent": 18, "width_of_hyperbolic_range_eV": 0.0, "absorption_of_a_small_sphere_in_water_um2_per_um3": {"400 to 700 nm": 14, "700 to 1350 nm": 4.0}, "mean_interband_ε2_from_800_to_2500_nm": 49}, "ground_state": {"method": "r²SCAN", "program": "dft", "energy_above_hull_meV_per_atom": 55, "magnetic_order": "none"}, "notes_on_the_results": {"notes": ["The free electrons' plasma energy is 2.84 eV (2.7 across c and 3.1 along c). The plasmon is given for light polarised along c, where the crystal conducts best. That polarisation's ε₁ first rises through zero at 0.55 eV, but with an ε₂ of 40 that is too damped to count as a plasmon. The lowest zero that is sharp, or has little loss, is the plasmon at 8.91 eV.", "Up to 8 eV, the mean ε₂ of the transitions between bands has a local peak of 63 at 1.0 eV. For light polarised along c, the ε₂ of the transitions between bands is already over 1 at 0.3 eV, the lowest energy that is looked at, so no onset is given. A clear window, in which it stays under 1 just above the plasmon, is looked for only where the plasmon lies under 5 eV.", "At 633 nm, depending on the polarisation, it reflects 61% across c and 64% along c, a contrast of 3 points.", "The absorption of a small sphere of it in water has no strong, clear peak between 0.5 and 5 eV, but rises to 114 μm² per μm³ by 5 eV. The sphere's plasmon needs ε₁ near −3.5 and a small ε₂.", "From 0.31 eV to 0.55 eV, ε₁ is negative for one polarisation and positive for another, and that is the widest of several such stretches. But to count as hyperbolic it has to be larger in size than ε₂ in both, and no such range is 0.05 eV wide. Within that stretch it comes nearest at 0.40 eV, where ε is 28 + 65i across c and −29 + 81i along c."]}, "run_times": {"this_property": ["r²SCAN single point with independent-particle optics (9 atoms, 396 k-points, 140 bands, k·p interpolation between the k-points): 84 s on 4 vCPUs (AMD EPYC)."]}}